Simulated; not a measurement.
{"title": "Later ligand exchange, on amorphous SiO₂ with 4.1 OH per nm²: first Hf(MeCp)₂Me(OMe) binds at O–H and loses Me as CH₄; and in this step the grafted group loses OMe as MeOH to another O–H", "sort": "later ligand exchange", "process": "Steps of this sort occur in a precursor's half-cycle of atomic layer deposition. These molecules and this surface are one of many combinations that were calculated for comparison, and need not be a working process.", "equation": "O–H* + O–Hf(MeCp)₂(OMe)* → (O)₂Hf(MeCp)₂* + MeOH", "notation": "A star marks what is bound to the surface. The atoms before a grafted atom count the surface's hydrogens that its ligands have taken, and it may be bonded to more. MeCp is methylcyclopentadienyl, Me is methyl and OMe is methoxo.", "surface": "amorphous SiO₂ with 4.1 OH per nm², carrying the product of O–H* + Hf(MeCp)₂Me(OMe) → O–Hf(MeCp)₂(OMe)* + CH₄. Its Hf atom is bonded to one O of the face's own", "molecules": ["Hf(MeCp)₂Me(OMe), methoxo(methyl)bis(methylcyclopentadienyl)hafnium", "MeOH, methanol"], "series": [{"series": "on several surfaces: first Hf(MeCp)₂Me(OMe) binds at X–H and loses Me as CH₄; and in this step the grafted group loses OMe as MeOH to another X–H", "what_changes": "the surface", "here": "amorphous SiO₂ with 4.1 OH per nm²"}, {"series": "on amorphous SiO₂ with 4.1 OH per nm²: first M(MeCp)₂Me(OMe) binds at O–H and loses Me as CH₄; and in this step the grafted group loses OMe as MeOH to another O–H", "what_changes": "the central atom M", "here": "Hf"}], "method": {"slab": "The slab was cut from a glass that the learned potential PET-MAD-S 1.6 quenched from the melt, and that r²SCAN+rVV10 relaxed to zero stress. Its lower part is held, and the cut bonds there are capped with H or OH. That potential chose which silanols to condense, and annealed the top, and r²SCAN+rVV10 then chose among several forms. This is one patch of 1.5 nm² of one glass, whose sites differ from each other and from other patches'. It has strained small rings, and hollows about 5 Å deep. The first exchange was kept to silanols with another Si's within 3.2 Å, so that a second is in reach. For this record DFT relaxed all but the 34 held atoms of the slab's 132 (HfSi₂₉C₁₃H₂₈O₆₁), in a periodic cell of 12.05 by 12.04 Å at 91° (1.45 nm²) that is 27.5 Å high.", "dft": "Plane-wave PAW DFT in our DFT code, with a cutoff of 540 eV (around which the plane waves fade out), the Γ point alone, Gaussian smearing of 0.01 eV and a dipole correction. Each gas is one molecule in a box, at the same cutoff. Structures were converged on r²SCAN+rVV10's own forces, to 0.03 eV/Å unless a doubt says otherwise, by our optimiser, in which a learned potential only chooses the next point. Each energy is then a single point with a search for lower electronic states, magnetic ones included. The values in HSE06-D3(BJ), rev-vdW-DF2, RPBE and ωB97M-V are such single points on r²SCAN+rVV10's structures, and not those methods' own minima or saddles. RPBE has no dispersion term, so can put a state that dispersion binds, as it does a large adsorbed molecule, far too high.", "search": "Paths were searched with the potential PET-MAD (PET-MAD-S 1.6, learned from r²SCAN without spin), with D3(BJ) added. From 5 choices of reacting atoms it relaxed 200 poses with the bonds half made, tried to climb from 32 of them to saddles, and drove the bonds from 20 other starts, and found 42 paths, repeats included. The choices were of these sorts: at an OH bonded to one Si, with that group's own hydrogen; at an OH bonded to one Si, with the proton of a neighbour, an OH bonded to one Si. A second learned potential made 160 further searches for saddles. The path that is given began as the second potential's proposal. 6 of the lowest paths were then tried in DFT. The record gives one that runs downhill from the gas if there is one, and otherwise the lowest, preferring those without side reactions. Each saddle has a negative curvature in DFT, and was followed down on both sides. A lower path, or another reaction altogether, may exist.", "zero_point_terms": "They are harmonic, from the vibrations of 12 atoms at and around the reacting bonds, with all the others held. Each is for r²SCAN+rVV10's own states, and needn't suit a method whose value is between others.", "warnings": "The optimiser's points go through the program's interface for dynamics, which can warn of a trajectory's energy whenever the search jumps to an unrelated structure. A real change of electronic state at a given structure shows against its single point, and is then listed as a doubt."}, "known_errors": ["This sort of step missed our check against measurements. Against 4 measured apparent activation energies, of silanes with silica's OH and of water with Al–CH₃, with zero-point terms added, r²SCAN+rVV10 was off by 0.27 eV on average (31% of their mean size), and too low in 2. On the same structures the error was 0.26 eV (30%) in HSE06-D3(BJ), 0.28 eV (33%) in rev-vdW-DF2, 0.48 eV (56%) in RPBE. Of 5 differences over 0.3 eV between those cases, r²SCAN+rVV10 had the right sign in 3, and was off by 0.45 eV (55%) on average. One reference was measured in supercritical CO₂, and one is our slope through two measured rates. No barrier of a metal precursor, or on a nitride, was checked. As a rough test of energies, one molecule's ligand exchanges in r²SCAN+rVV10 released this share of a whole cycle's measured heat, which includes the film's condensation: 72% for Al₂O₃.", "In 97 random steps of this kind, searched with one potential, a second search with twice the tries found a path more than 0.1 eV lower, or one with no barrier, in 16, where barriers averaged 0.9 eV. Three slower ones hadn't ended, and neither search can find a mechanism that wasn't among its routes.", "On our structures, mostly of non-metals, VASP's single points repeated 133 of r²SCAN+rVV10's barriers to 0.008 eV on average (1% of their mean size), and 159 reaction energies to 0.012 eV (1%). A finer k-mesh moved such values by under 0.01 eV on average (under 1%), and by 0.17 eV at most.", "Energies are electronic ones, extrapolated to no smearing, with no zero-point, thermal or entropy terms and no spin–orbit coupling. They hold for this slab and coverage, and the slab's size wasn't varied for this case."], "reacting_bonds": {"site_and_mechanism": "at an OH bonded to one Si, with the proton of a neighbour, an OH bonded to one Si", "bonds_to_form": ["H99–O129", "Hf101–O96"], "bonds_to_break": ["O98–H99"], "pairs_that_the_search_drew_together": ["H97–O98"], "bonds_free_to_break_or_stay": ["Hf101–O129", "O96–H97"]}, "outcome": "One saddle was found on the path. The path's largest rise is from the surface before the step to the products apart.", "values": [{"quantity": "barrier", "definition": "The energy of the saddle less that of the surface before the step. The path itself starts 0.14 eV above the latter, and no barrier between those two was calculated.", "eV": {"r²SCAN+rVV10": 0.84, "HSE06-D3(BJ)": 0.95, "rev-vdW-DF2": 0.86, "RPBE": 1.19, "ωB97M-V": 0.89}, "agreement": "The slab's 4 methods with dispersion span 0.11 eV, or 13% of r²SCAN+rVV10's value.", "zero_point_term_to_add_eV": {"r²SCAN+rVV10": -0.1}}, {"quantity": "reverse barrier", "definition": "The energy of the saddle less that of the path's end.", "eV": {"r²SCAN+rVV10": 0.25, "HSE06-D3(BJ)": 0.26, "rev-vdW-DF2": 0.21, "RPBE": 0.24, "ωB97M-V": 0.36}, "agreement": "The slab's 4 methods with dispersion span 0.15 eV, or 60% of r²SCAN+rVV10's value.", "zero_point_term_to_add_eV": {"r²SCAN+rVV10": -0.12}}, {"quantity": "largest rise", "definition": "Each method's own largest rise from one state to a later one, between the reactants and the products, among the states that it calculated. In r²SCAN+rVV10 it's from the surface before the step to the products apart.", "eV": {"r²SCAN+rVV10": 1.04, "HSE06-D3(BJ)": 1.0, "rev-vdW-DF2": 1.01, "RPBE": 1.19, "ωB97M-V": 0.98}, "agreement": "The slab's 4 methods with dispersion span 0.06 eV, or 6% of r²SCAN+rVV10's value.", "zero_point_term_to_add_eV": {"r²SCAN+rVV10": -0.06}}, {"quantity": "reaction energy", "definition": "The energy of the products apart less that of the surface before the step. It's negative where the step releases energy. The surface after was relaxed from this path's end, and may not be in its lowest form.", "eV": {"r²SCAN+rVV10": 1.04, "HSE06-D3(BJ)": 1.0, "rev-vdW-DF2": 1.01, "RPBE": 0.69, "ωB97M-V": 0.98}, "agreement": "The slab's 4 methods with dispersion agree on the sign, and span 0.06 eV, or 6% of r²SCAN+rVV10's value. RPBE, without dispersion, has the same sign as r²SCAN+rVV10.", "zero_point_term_to_add_eV": {"r²SCAN+rVV10": -0.06}}, {"quantity": "reaction energy to the lowest product found", "definition": "The same equation's energy, to the lowest product of a separate search over sites and conformers, which a learned potential proposed and DFT relaxed. No path to that product was calculated. This case's series take this value. Its route or site, before it relaxed: at an OH bonded to one Si, with that group's own hydrogen. In it O92 is bonded to Si71 and Hf101.", "eV": {"r²SCAN+rVV10": 0.74, "HSE06-D3(BJ)": 0.58, "rev-vdW-DF2": 0.61, "RPBE": 0.13, "ωB97M-V": 0.61}, "agreement": "The slab's 4 methods with dispersion agree on the sign, and span 0.16 eV, or 22% of r²SCAN+rVV10's value. RPBE, without dispersion, has the same sign as r²SCAN+rVV10."}, {"quantity": "reaction energy before anything leaves", "definition": "The energy of the path's end less that of the surface before the step.", "eV": {"r²SCAN+rVV10": 0.59, "HSE06-D3(BJ)": 0.69, "rev-vdW-DF2": 0.65, "RPBE": 0.95, "ωB97M-V": 0.53}, "agreement": "The slab's 4 methods with dispersion agree on the sign, and span 0.16 eV, or 27% of r²SCAN+rVV10's value. RPBE, without dispersion, has the same sign as r²SCAN+rVV10.", "zero_point_term_to_add_eV": {"r²SCAN+rVV10": 0.02}}, {"quantity": "desorption energy of what leaves", "definition": "The energy of the products apart less that of the path's end. It includes the surface's relaxation afterwards, and no barrier to it was searched for.", "eV": {"r²SCAN+rVV10": 0.45, "HSE06-D3(BJ)": 0.31, "rev-vdW-DF2": 0.36, "RPBE": -0.26, "ωB97M-V": 0.45}, "agreement": "The slab's 4 methods with dispersion agree on the sign, and span 0.14 eV, or 31% of r²SCAN+rVV10's value. RPBE, without dispersion, has the opposite sign to r²SCAN+rVV10.", "zero_point_term_to_add_eV": {"r²SCAN+rVV10": -0.08}}], "notes": ["No rate is given, since the barrier or the vibrations that were calculated don't support one."], "states": {"about": "All of these are r²SCAN+rVV10's, unless a key names another method. An atom's number is its place in the cell, and a bonded neighbour is any atom within about 1.3 times the sum of the covalent radii, which at a saddle can be a mere contact. Energies count from the surface before the step, with any arriving gas far away. An imaginary wavenumber is from DFT's curvature along a direction that the optimiser's model gave, so its size is a lower limit. Stiff vibrations are the harmonic ones above 1300 cm⁻¹, of the atoms around the reacting bonds alone. A slab's gap and edges are those of the whole thin slab at its k-points, surface states and underside included, so they aren't the material's own. Where a molecule has no bound empty level, its LUMO is a state of its box. The dipole is the whole cell's, and is positive where its positive end is on top.", "in_order": [{"state": "the surface before the step", "is": "a minimum", "energy_eV": 0.0, "lengths_Å": {"H99–O129": 3.48, "Hf101–O96": 3.93, "O98–H99": 0.98, "H97–O98": 2.99, "Hf101–O129": 1.98, "O96–H97": 0.97}, "stiff_vibrations_per_cm": [1477, 1489, 1496, 2985, 3049, 3075, 3439, 3561], "bonded_neighbours_Å": {"O96": "H97 0.97, Si72 1.63", "H97": "O96 0.97", "O98": "H99 0.98, Si74 1.60", "H99": "O98 0.98", "Hf101": "O129 1.98, O100 2.03, 10 C at 2.48 to 2.61", "O129": "C128 1.41, Hf101 1.98"}, "bader_charges_e": {"O96": -1.46, "H97": 0.63, "O98": -1.49, "H99": 0.66, "Hf101": 2.39, "O129": -1.24}, "gap_eV": {"r²SCAN+rVV10": 3.96, "HSE06-D3(BJ)": 4.78}, "band_edges_from_the_vacuum_eV": {"r²SCAN+rVV10": {"highest_filled": -5.43, "lowest_empty": -1.47}, "HSE06-D3(BJ)": {"highest_filled": -5.87, "lowest_empty": -1.09}}, "dipole_e_Å": 0.15}, {"state": "the path's start", "is": "a minimum", "energy_eV": 0.14, "lengths_Å": {"H99–O129": 1.88, "Hf101–O96": 3.73, "O98–H99": 0.98, "H97–O98": 1.82, "Hf101–O129": 2.06, "O96–H97": 0.97}}, {"state": "the saddle", "is": "a saddle", "energy_eV": 0.84, "lengths_Å": {"H99–O129": 1.24, "Hf101–O96": 2.55, "O98–H99": 1.14, "H97–O98": 1.62, "Hf101–O129": 2.15, "O96–H97": 1.0}, "angles_deg": {"O98–H99–O129": 169, "Hf101–O129–H99": 114, "O129–Hf101–O96": 66, "H97–O96–Hf101": 110}, "imaginary_wavenumber_per_cm": 112, "stiff_vibrations_per_cm": [1484, 1490, 1505, 1629, 2986, 3045, 3080, 3093], "bonded_neighbours_Å": {"O96": "H97 1.00, Si72 1.63, Hf101 2.55", "H97": "O96 1.00", "O98": "H99 1.14, Si74 1.58", "H99": "O98 1.14, O129 1.24", "Hf101": "O100 2.02, O129 2.15, O96 2.55, 10 C at 2.47 to 2.59", "O129": "H99 1.24, C128 1.41, Hf101 2.15"}, "bader_charges_e": {"O96": -1.5, "H97": 0.66, "O98": -1.54, "H99": 0.66, "Hf101": 2.42, "O129": -1.24}, "gap_eV": {"r²SCAN+rVV10": 4.58, "HSE06-D3(BJ)": 5.41}, "dipole_e_Å": 0.36}, {"state": "the path's end", "is": "a minimum", "energy_eV": 0.59, "lengths_Å": {"H99–O129": 0.97, "Hf101–O96": 2.17, "O98–H99": 2.49, "H97–O98": 0.99, "Hf101–O129": 2.4, "O96–H97": 1.69}, "bonded_neighbours_Å": {"O96": "Si72 1.61, Hf101 2.17", "H97": "O98 0.99", "O98": "H97 0.99, Si74 1.60", "H99": "O129 0.97", "Hf101": "O100 2.02, O96 2.17, O129 2.40, 10 C at 2.50 to 2.63", "O129": "H99 0.97, C128 1.42, Hf101 2.40"}, "bader_charges_e": {"O96": -1.55, "H97": 0.65, "O98": -1.5, "H99": 0.62, "Hf101": 2.42, "O129": -1.19}, "gap_eV": {"r²SCAN+rVV10": 4.45, "HSE06-D3(BJ)": 5.23}, "dipole_e_Å": 0.39}, {"state": "the surface after the step", "is": "a minimum", "lengths_Å": {"Hf101–O96": 2.08, "H97–O98": 0.98, "O96–H97": 1.73}, "stiff_vibrations_per_cm": [3357], "bonded_neighbours_Å": {"O96": "Si72 1.62, Hf101 2.08", "H97": "O98 0.98", "O98": "H97 0.98, Si74 1.60", "Hf101": "O100 1.97, O96 2.08, 10 C at 2.44 to 2.58"}, "bader_charges_e": {"O96": -1.53, "H97": 0.65, "O98": -1.49, "Hf101": 2.4}, "gap_eV": {"r²SCAN+rVV10": 3.93, "HSE06-D3(BJ)": 4.76}, "band_edges_from_the_vacuum_eV": {"r²SCAN+rVV10": {"highest_filled": -5.77, "lowest_empty": -1.83}, "HSE06-D3(BJ)": {"highest_filled": -6.2, "lowest_empty": -1.43}}, "dipole_e_Å": 0.21}, {"state": "the leaving gas", "is": "a molecule of CH₄O", "lengths_Å": {"H99–O129": 0.96}, "stiff_vibrations_per_cm": [1376, 1475, 1495, 1508, 2989, 3037, 3113, 3832], "bonded_neighbours_Å": {"H99": "O129 0.96", "O129": "H99 0.96, C128 1.42"}, "bader_charges_e": {"H99": 0.56, "O129": -1.11}, "homo_lumo_gap_eV": {"r²SCAN+rVV10": 6.43, "HSE06-D3(BJ)": 7.07}}]}, "structures": {"about": "Positions in Å of the reacting groups and the atoms that hold them, with the vacuum along +z. The slab is periodic in its plane, so two bonded atoms may be printed a cell apart. The minima and saddles are r²SCAN+rVV10's.", "the path's start": "Si72 8.26 6.41 14.70; Si74 7.45 1.77 14.84; O96 8.37 5.07 15.58; H97 7.68 4.40 15.63; O98 7.57 2.66 16.18; H99 8.47 2.82 16.54; Hf101 11.37 4.48 17.71; C128 9.75 1.91 18.43; O129 10.12 2.87 17.44; H130 9.17 1.11 17.96; H131 9.13 2.37 19.21; H132 10.63 1.47 18.90", "the saddle": "Si72 8.28 6.56 14.70; Si74 7.49 1.91 14.89; O96 8.51 5.28 15.70; H97 7.93 4.47 15.63; O98 7.43 2.99 16.04; H99 7.79 3.43 17.03; Hf101 10.04 5.11 17.73; C128 7.40 3.66 19.10; O129 8.15 4.13 17.99; H130 6.35 3.95 18.99; H131 7.78 4.07 20.03; H132 7.44 2.57 19.16", "the path's end": "Si72 8.27 6.56 14.76; Si74 7.42 1.90 14.81; O96 8.45 5.38 15.85; H97 7.76 3.84 15.84; O98 7.38 2.95 16.03; H99 7.05 5.10 17.24; Hf101 9.78 5.39 17.56; C128 6.66 4.35 19.05; O129 7.47 5.04 18.11; H130 5.77 4.94 19.28; H131 7.25 4.22 19.95; H132 6.36 3.37 18.66"}, "run_times": ["search for the lowest product with the learned potential PET-MAD and D3(BJ), 2 runs (132 to 137 atoms): 620 to 1,383 s each on 16 vCPUs (AMD EPYC, Intel Xeon).", "first guesses at the step's saddles with the learned potential PET-MAD and D3(BJ), 2 runs (132 to 137 atoms): 620 to 908 s each on 16 vCPUs (AMD EPYC, Intel Xeon).", "relaxations with a learned potential, and not DFT, 2 runs (126 to 132 atoms): 29 to 44 s each on one shared H100.", "checks of the proposed structures with the learned potential PET-MAD and D3(BJ), 3 runs (132 to 137 atoms): 56 to 192 s each on 8 vCPUs (AMD EPYC, Intel Xeon).", "r²SCAN+rVV10 relaxation in our DFT code, with the learned potential PET-MAD choosing the steps, 9 runs (101 to 132 atoms): 30 to 256 s each on 16 vCPUs (AMD EPYC, Intel Xeon).", "r²SCAN+rVV10 single point in our DFT code, with a search for lower electronic states, 12 runs (101 to 132 atoms): 40 to 185 s each on 16 vCPUs (AMD EPYC, Intel Xeon).", "r²SCAN+rVV10 relaxation of a molecule in our DFT code, with the learned potential PET-MAD choosing the steps (36 atoms): 151 s on 16 vCPUs (AMD EPYC).", "r²SCAN+rVV10 single point of a molecule in our DFT code, with a search for lower electronic states (36 atoms): 60 s on 16 vCPUs (AMD EPYC).", "search for the step's paths with the learned potential PET-MAD and D3(BJ) (132 atoms): 5,607 s on 16 vCPUs (AMD EPYC).", "searches for saddles and their ends with a learned potential, and not DFT, 3 runs (132 atoms): 39 to 394 s each on one shared H100.", "turning groups about their bonds, with no energies: 3 s on 4 vCPUs (Intel Xeon).", "r²SCAN+rVV10 search for saddles and their ends in our DFT code, with the learned potential PET-MAD choosing the steps (132 atoms): 1,702 s on 16 vCPUs (AMD EPYC).", "r²SCAN+rVV10 relaxation of a molecule in our DFT code, with the learned potential PET-MAD choosing the steps, 2 runs (6 atoms): 27 to 36 s each on 8 vCPUs (AMD EPYC).", "r²SCAN+rVV10 single point of a molecule in our DFT code, with a search for lower electronic states, 2 runs (6 atoms): 22 to 27 s each on 8 vCPUs (AMD EPYC, Intel Xeon).", "rev-vdW-DF2 single point in our DFT code, with a search for lower electronic states, 2 runs (126 to 132 atoms): 44 to 45 s each on 16 vCPUs (AMD EPYC).", "RPBE single point in our DFT code, with a search for lower electronic states, 2 runs (126 to 132 atoms): 28 to 35 s each on 16 vCPUs (AMD EPYC).", "HSE06-D3(BJ) single point in our DFT code, with a search for lower electronic states, 2 runs (126 to 132 atoms): 13 s each on one H200.", "ωB97M-V single point in our DFT code, with a search for lower electronic states, 2 runs (126 to 132 atoms): 23 to 25 s each on one H200.", "rev-vdW-DF2 single point of a molecule in our DFT code, with a search for lower electronic states (6 atoms): 23 s on 8 vCPUs (Intel Xeon).", "RPBE single point of a molecule in our DFT code, with a search for lower electronic states (6 atoms): 14 s on 8 vCPUs (Intel Xeon).", "HSE06-D3(BJ) single point of a molecule in our DFT code, with a search for lower electronic states (6 atoms): 24 s on 8 vCPUs (Intel Xeon).", "ωB97M-V single point of a molecule in our DFT code, with a search for lower electronic states (6 atoms): 50 s on 8 vCPUs (AMD EPYC).", "rev-vdW-DF2 single points on 3 structures in our DFT code, with a search for lower electronic states (132 atoms): 168 s on 16 vCPUs (AMD EPYC).", "RPBE single points on 3 structures in our DFT code, with a search for lower electronic states (132 atoms): 120 s on 16 vCPUs (AMD EPYC).", "HSE06-D3(BJ) single points on 3 structures in our DFT code, with a search for lower electronic states (132 atoms): 36 s on one H200.", "ωB97M-V single points on 3 structures in our DFT code, with a search for lower electronic states (132 atoms): 79 s on one H200.", "r²SCAN+rVV10 force constants by finite differences in our DFT code, 4 runs (126 to 132 atoms): 277 to 612 s each on 16 vCPUs (AMD EPYC).", "r²SCAN+rVV10 force constants by finite differences in our DFT code (6 atoms): 142 s on 8 vCPUs (Intel Xeon)."]}